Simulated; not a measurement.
{"formula": "CaYGaO4", "space_group": "Pnma", "property": "large polarons", "method": {"name": "r²SCAN, by Fröhlich's model and Feynman's solution of it, from the band masses, the Born charges and the vibrations at Γ", "program": "dft", "known_error": "In our tests on six simple semiconductors and halides, the electrons' coupling lay within 20% of the value that follows from measurements in five (listed by Devreese, arXiv:cond-mat/0004497) and was half of it in CuCl (whose measured phonon we took from memory), and holes, edges of d or f bands and compounds of Pb, Bi or Po weren't tested."}, "notes": ["Masses are in electron masses, at the polar phonons' energy from each band edge, and α is the Fröhlich coupling. The model leaves out short-range forces, which can trap a carrier whatever its α.", "Here k is in the reciprocal vectors of the cell that is given.", "The remaining notes are on the crystal's structure and ground state.", "The gap in r²SCAN is typically 20 to 30% too narrow, by our tests."], "values": {"electron_frohlich_coupling": 1.9, "electron_polaron_binding_meV": 135, "electron_polaron_mass_m_e": 0.65, "hole_frohlich_coupling": null, "hole_polaron_binding_meV": null, "hole_polaron_mass_m_e": null, "mean_longitudinal_polar_phonon_meV": 69}, "structure": {"cell": {"a": 11.355, "b": 6.56, "c": 5.284}, "sites": [["Ca", "4a", 0, 0, 0], ["Y", "4c", 0.2221, 0.25, 0.497], ["Ga", "4c", 0.4032, 0.25, 0.941], ["O", "4c", 0.0525, 0.25, 0.7068], ["O", "4c", 0.3994, 0.25, 0.2826], ["O", "8d", 0.1699, 0.5323, 0.2713]], "relaxed_in": "r²SCAN", "starting_structure": "a calculated one from the Materials Cloud three-dimensional crystals database, as copied in the data set Massive Atomic Diversity"}, "ground_state": {"method": "r²SCAN", "program": "dft", "energy_above_hull_meV_per_atom": 0, "magnetic_order": "none"}, "notes_on_the_results": {"notes": ["ε∞ is 3.42 and ε₀ is 10.6, and 1/ε∞ − 1/ε₀, as a mean over directions, is 0.198. The longitudinal polar modes that screen most lie between 55 and 90 meV.", "Electrons, at Γ: the conductivity mass is 0.45, and α uses ⟨√m⟩² = 0.46. Summed over the polar modes, α is 1.90, and with a mean phonon of 69 meV the length √(ħ/2mω) is 11.0 Å. The polaron is bound by 135 meV, and its mass is 0.65.", "Holes, at the zone-boundary point k = (0.5, 0, 0.5): the conductivity mass is 2.5, and α uses ⟨√m⟩² = 3.3, over 2 bands. Summed over the polar modes, α is 5.07, and with a mean phonon of 69 meV the length √(ħ/2mω) is 4.1 Å. The polaron is bound by 379 meV, and its mass is 29. With the band's anisotropy, the coupling is taken to add to the polaron's mass as α = 6.77 would in a round band. The bands' mixing, which is left out, would make the polaron heavier. By direction and band, the masses run from about 1.1 to 11 or more, so one mass stands for them only roughly. The polaron's mass is unsure, since at so strong a coupling it rises steeply with any error in α, and the carrier may trap itself. None of these numbers for the holes counts as a value, since in r²SCAN another valley at Γ, or a flat stretch of the band, lies within 0.05 eV of their edge, and the model leaves that out."]}, "run_times": {"this_property": ["r²SCAN DFPT Γ-point phonons, permittivity and Born charges with their ground state (28 atoms, 24 k-points, further k-points of its own for the field's response): 1.9 min on 16 vCPUs (AMD EPYC).", "r²SCAN single point with band energies, 2 runs (28 atoms, 24 k-points, bands at 56 k-points): 17 to 18 s each on 16 vCPUs (AMD EPYC).", "r²SCAN single point with band energies, 2 runs (28 atoms, 24 k-points, bands at 4 k-points): 18 to 19 s each on 4 vCPUs (AMD EPYC).", "Together these used 43 vCPU-minutes."]}}